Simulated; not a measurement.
{"formula": "BiSnSbO6", "space_group": "P-31c", "property": "self-trapping of a carrier as a small polaron", "of": {"carrier": "hole"}, "method": {"name": "r²SCAN supercell at one k-point, searched from several distortions in PBEsol, with the carrier's self-interaction avoided by taking its energy from an orbital of the distorted, neutral cell and its forces from a run with a twentieth of it, and corrected for the cell's size", "program": "VASP 6.6.1, with our DFT code for the permittivities, and pydefect 0.10.1 for the correction", "known_error": "In 34 cases in oxides and halides, of which only three were free holes, it agreed with measurement on whether a carrier traps itself."}, "notes": ["A starting distortion around a single atom was calculated for O and Bi, and for no other element.", "The values leave out spin–orbit coupling.", "The remaining notes are on the crystal's structure and ground state.", "With spin–orbit coupling a gap in r²SCAN is usually too narrow, so it needn't be nearer the real one than the gap without."], "structure": {"cell": {"a": 5.359, "c": 9.925}, "sites": [["Bi", "2b", 0, 0, 0], ["Sn", "2c", "1/3", "2/3", 0.25], ["Sb", "2d", "2/3", "1/3", 0.25], ["O", "12i", 0.0104, 0.3699, 0.6395]], "relaxed_in": "r²SCAN", "starting_structure": "a calculated one from the Alexandria database"}, "values": {"trapping_energy_eV": 0.0}, "ground_state": {"method": "r²SCAN", "program": "our DFT code", "energy_above_hull_meV_per_atom": 29, "magnetic_order": "none"}, "notes_on_the_results": {"notes": ["The supercell has 72 atoms, and its images lie 9.9 Å apart. In that cell, at one mean-value k-point, away from Γ, VASP relaxed four starting distortions with PBEsol, and then with r²SCAN the two lowest that stayed localised and the likeliest that didn't. In r²SCAN, at that k-point, the undistorted cell's highest filled orbital is 77% on O and 17% on Bi, counting only what lies within spheres about the atoms. The hole's level is the energy of the highest filled orbital of the distorted, neutral cell.", "A localised hole is only metastable, and costs 0.33 eV more than a free one at the valence-band top. So the trapping energy is given as 0. Its level lies 0.89 eV above that edge, and the distortion costs 1.22 eV.", "The carrier is shared by two O, which close from 2.87 to 2.48 Å and hold 45% of its orbital each.", "These energies already include pydefect's correction for the cell's small size, mostly for the ions' polarisation beyond it. It lowers the hole's energy by 0.35 eV and deepens its level by 0.69 eV, but those parts depend on the supercell, and only the totals belong to the crystal. The correction uses a high-frequency permittivity of 4.6 to 4.7 by axis, and a static permittivity of 23 to 24 by axis.", "The remaining notes are on the crystal's structure and ground state.", "Without spin–orbit coupling, a wide gap in r²SCAN of an oxide of Bi is typically within about 10% of the measured edge of absorption."]}, "run_times": {"this_property": ["Our DFT code, r²SCAN single point (18 atoms, 48 k-points): 13 s on 4 vCPUs (AMD EPYC).", "Our DFT code, r²SCAN DFPT Γ-point phonons, permittivity and Born charges with their ground state (18 atoms, 48 k-points, further k-points of its own for the field's response): 47 s on 16 vCPUs (AMD EPYC).", "pydefect, finite-size charge corrections, 5 runs: 3 to 5 s each on 4 vCPUs (AMD EPYC), summing to 19 s."]}}